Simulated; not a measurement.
{"formula": "Rb2NpO2Br4", "space_group": "C2/m", "property": "magnetic ground state among collinear orders", "method": {"name": "r²SCAN+rVV10", "program": "dft", "known_error": "On compounds of Ce, Yb and the actinides in our tests, it told rightly whether a magnet has a net moment or is an antiferromagnet in 29 of 41, and gave moments to 30 of 43 that have no magnetic order."}, "notes": ["The moments are spins alone, and a site's is that within a sphere whose radius is about 0.4 of its atom's shortest bond.", "The values with spin–orbit coupling rest on a further run, with no atom moved and the spins started along c. All the others leave it out. A small change in an actinide's spin doesn't show that the coupling matters little.", "A partly filled 5f shell has several states in r²SCAN, and a calculation can end in one that is up to 0.1 eV per atom above the lowest, with another gap and another ranking of the magnetic orders.", "The moments on neptunium are the spins alone, without the orbital moment, which opposes the spin and is usually as large or larger. The real moments on neptunium, and their order, may be quite different, or they may vanish.", "r²SCAN puts the filled 5f levels of neptunium too high and the empty ones too low, so the real gap may be much wider than r²SCAN's, as it was by 1.5 to 2 eV in our tests of three dioxides.", "With spin–orbit coupling a gap in r²SCAN+rVV10 is usually too narrow, so it needn't be nearer the real one than the gap without."], "caution": "Some of these results are doubtful; see the notes after them.", "values": {"magnetic_order": "antiferromagnetic", "kind_of_order_is_decided_in_this_method": true, "net_moment_μB_per_formula_unit": 0.0, "site_moments_μB": {"Np": [0.83, -0.83], "O": [0.04, -0.04]}, "with_spin_orbit": {"sizes_of_spin_moments_μB": {"Np": 0.76}}, "without_it_on_the_same_k_points": {"sizes_of_spin_moments_μB": {"Np": 0.83}}, "list_of_orders": [{"order": "the ground state's order (spins opposed in all of the Np–Np pairs at 5.89 Å and half at 7.09 Å)", "energy_meV_per_magnetic_atom": -0.5}, {"order": "spins opposed in none of the Np–Np pairs at 5.89 Å and half at 7.09 Å", "energy_meV_per_magnetic_atom": -0.5}, {"order": "spins opposed in none of the Np–Np pairs at 5.89 Å and all at 7.09 Å", "energy_meV_per_magnetic_atom": -0.1}, {"order": "spins opposed in all of the Np–Np pairs at 5.89 Å and none at 7.09 Å", "energy_meV_per_magnetic_atom": -0.1}, {"order": "parallel spins", "energy_meV_per_magnetic_atom": 0}]}, "structure": {"cell": {"a": 11.843, "b": 7.783, "c": 5.893, "beta": 97.5}, "sites": [["Rb", "4i", 0.3465, 0, 0.2091], ["Np", "2a", 0, 0, 0], ["O", "4i", 0.1186, 0, 0.8498], ["Br", "8j", 0.1102, 0.2582, 0.2782]], "relaxed_in": "r²SCAN+rVV10", "starting_structure": "a calculated one, made by putting other elements into a structure from the Materials Project or the Crystallography Open Database and relaxing it with the learned potential PET-OMat"}, "ground_state": {"method": "r²SCAN+rVV10", "program": "dft", "energy_above_hull_meV_per_atom": 9}, "notes_on_the_results": {"notes": ["By their coarse meshes of k-points, the list's energies can be several meV off.", "The lowest orders that were compared lie within 1 meV per magnetic atom of each other, so in this method the crystal would order only below about 10 K, if at all, unless other pairs of spins couple more strongly.", "The crystal lies 9 meV per atom above another structure of this formula, one built by analogy with a form of Cs₂UO₂Br₄, in space group P2_1/c.", "Spins are opposed in all of the Np–Np pairs at 5.89 Å and in half at 7.09 Å. The spins form alternating (1 1 −1) layers, 4.5 Å apart.", "This is the lowest state found from 11 collinear starts. The list's distances and energies, per Np, are from rougher runs with fewer k-points, on the structure relaxed from parallel spins. With the full k-points, and relaxed only where that promised a gain, this state lies 0.5 meV per Np below parallel spins. Relaxing this order promised next to no gain, so its structure is the one to which the parallel start relaxed. The list leaves out further states, from 0.0 up."]}}